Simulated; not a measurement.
{"material": "MgSe/In₀.₄₃₇₅Al₀.₀₆₂₅Ga₀.₅As on GaAs₀.₄₃₇₅Sb₀.₅₆₂₅(110)", "family": "junctions between semiconductors of different families", "design": {"substrate": "GaAs0.4375Sb0.5625", "face": "110", "first": "MgSe", "second": "In0.4375Al0.0625Ga0.5As"}, "junction": "MgSe/In₀.₄₃₇₅Al₀.₀₆₂₅Ga₀.₅As on GaAs₀.₄₃₇₅Sb₀.₅₆₂₅(110)", "substrate": "GaAs0.4375Sb0.5625", "face": "110", "method": "VASP. Each layer is strained to the substrate's lattice and relaxed in r²SCAN+rVV10. Its band edges are HSE06's, plus the shift that spin–orbit coupling gives the valence edge in r²SCAN. A superlattice of the two, relaxed in r²SCAN, lines them up. An alloy's conduction edge is the centre of its lowest unfolded valley. Its valence edge comes from the centre of its cell's three top levels, split again by the standard three-band formula, with its parents' calculated splitting under this strain and the cell's own strength of spin–orbit coupling.", "check_against_measurements": {"summary": "Against 14 measured junctions between families, the barrier for holes missed by 0.38 eV on average and by up to 0.75. Ten have germanium or its tin alloy as one side, six of them from one laboratory, and all ten steps came out too large in size. Only two join a III–V to a II–VI, and both came out about 0.2 eV too small. The other two, with silicon and copper chloride, came out 0.6 eV too small, and silicon-rich layers were left out of these rules after that was seen. Ten were measured on (001), where the offset depends on the interface's make-up, and all were calculated on (110). Barriers for electrons missed by 0.34 on average, their changes were no better than predicting none, and the gaps weren't scored.", "properties": {"barrier for holes": {"bar": "missed, with values 0.38 eV off on average against a bar of 0.34, though its error in a change is 0.17 where predicting no change has 0.49", "least_change_taken_as_resolved": "0.65 eV"}}, "failed": {"barrier for electrons": "an error in a change of 0.34 eV, against a bar of 0.17 and 0.33 for predicting no change"}}, "limits": "The atoms are at rest and the interfaces abrupt. Each layer is taken as coherent and uniform, whether or not it could be grown so. This method's gaps are mostly too small, by up to about 0.3 eV in cubic III–V compounds, 0.5 in cubic II–VI ones and 0.9 in ZnO, so it can close a narrow gap that is really open. Real interfaces between families mix and dope each other, which is left out. Against the centre of the top levels in cells of 256 atoms, in r²SCAN without spin–orbit coupling, an alloy's valence edge was mostly within 0.04 eV, but up to 0.12 too low in alloys of very unlike anions, whose highest, partly localised level lay up to 0.18 above it. The small cell also mixes the valleys, so the conduction edge can lie 0.3 eV above the cell's lowest level, and is then uncertain by about 0.1.", "definition": "A barrier is the step in energy that a carrier meets in passing from the first layer into the second, as the mean of the superlattice's two interfaces. For electrons it is the second layer's conduction edge less the first's, and for holes the first layer's valence edge less the second's.", "barriers_eV": {"HSE06": {"electrons": -0.981, "holes": -1.939}, "HSE06 with spin–orbit coupling": {"electrons": -0.981, "holes": -1.896}}, "alignment_as_calculated": "of type I, with both carriers in the second layer", "first_layer": {"material": "MgSe", "cell": "four atoms", "unstrained_a_by_Vegards_law_A": 5.934, "mean_strain_in_plane_percent": -0.42, "strain_along_growth_axis_percent": 0.31, "mean_tensile_stress_in_plane_GPa": -0.4, "mean_bond_lengths_A": {"Mg–Se": 2.565}, "band_gap_eV": {"HSE06": 3.656, "HSE06 with spin–orbit coupling": 3.538}, "HSE06_valleys_above_conduction_edge_eV": {"Γ": [0.0], "X": [0.64, 0.64, 0.63], "Δ": [0.83, 0.83, 0.82], "L": [1.63, 1.63, 1.6, 1.6]}, "r2SCAN_splitting_of_top_two_valence_bands_eV": 0.021, "structure_before_relaxing": {"cell_A": [[4.178, 0.0, 0.0], [0.0, 5.909, 0.0], [0.0, 0.0, 4.207]], "symbols": ["Mg", "Se", "Mg", "Se"], "positions_A": [[0.0, 0.0, 1.052], [0.0, 1.477, 3.155], [2.089, 2.954, 3.155], [2.089, 4.432, 1.052]]}, "structure_after_relaxing": {"cell_A": [[4.178, 0.0, 0.0], [0.0, 5.909, 0.0], [0.0, 0.0, 4.209]], "symbols": ["Mg", "Se", "Mg", "Se"], "positions_A": [[-0.0, 0.002, 1.052], [0.0, 1.475, 3.157], [2.089, 2.956, 3.157], [2.089, 4.43, 1.052]]}}, "second_layer": {"material": "In0.4375Al0.0625Ga0.5As", "cell": "one special quasirandom structure of 32 atoms", "unstrained_a_by_Vegards_law_A": 5.842, "mean_strain_in_plane_percent": 1.15, "strain_along_growth_axis_percent": -0.67, "mean_tensile_stress_in_plane_GPa": 1.6, "mean_bond_lengths_A": {"Al–As": 2.494, "Ga–As": 2.48, "In–As": 2.628}, "band_gap_eV": {"HSE06": 0.736, "HSE06 with spin–orbit coupling": 0.662}, "HSE06_valleys_above_conduction_edge_eV": {"Γ": [0.0], "L": [0.73, 0.73, 0.88, 0.89], "X": [1.29, 1.29, 1.18], "Δ": [1.31, 1.31, 1.25]}, "splitting_of_top_two_valence_bands_from_its_parents_under_this_strain_eV": 0.091, "small_cells_own_highest_level_above_the_valence_edge_eV": 0.01, "structure_before_relaxing": {"cell_A": [[8.357, 0.0, 0.0], [0.0, 11.818, 0.0], [0.0, 0.0, 8.206]], "symbols": ["In", "As", "In", "As", "Al", "As", "In", "As", "In", "As", "Ga", "As", "Ga", "As", "In", "As", "In", "As", "Ga", "As", "Ga", "As", "In", "As", "Ga", "As", "Ga", "As", "Ga", "As", "Ga", "As"], "positions_A": [[0.0, 0.0, 1.026], [0.0, 1.477, 3.077], [2.089, 2.954, 3.077], [2.089, 4.432, 1.026], [0.0, 0.0, 5.128], [0.0, 1.477, 7.18], [2.089, 2.954, 7.18], [2.089, 4.432, 5.128], [0.0, 5.909, 1.026], [0.0, 7.386, 3.077], [2.089, 8.864, 3.077], [2.089, 10.341, 1.026], [0.0, 5.909, 5.128], [0.0, 7.386, 7.18], [2.089, 8.864, 7.18], [2.089, 10.341, 5.128], [4.178, 0.0, 1.026], [4.178, 1.477, 3.077], [6.267, 2.954, 3.077], [6.267, 4.432, 1.026], [4.178, 0.0, 5.128], [4.178, 1.477, 7.18], [6.267, 2.954, 7.18], [6.267, 4.432, 5.128], [4.178, 5.909, 1.026], [4.178, 7.386, 3.077], [6.267, 8.864, 3.077], [6.267, 10.341, 1.026], [4.178, 5.909, 5.128], [4.178, 7.386, 7.18], [6.267, 8.864, 7.18], [6.267, 10.341, 5.128]]}, "structure_after_relaxing": {"cell_A": [[8.357, 0.0, 0.0], [0.0, 11.818, 0.0], [0.0, 0.0, 8.206]], "symbols": ["In", "As", "In", "As", "Al", "As", "In", "As", "In", "As", "Ga", "As", "Ga", "As", "In", "As", "In", "As", "Ga", "As", "Ga", "As", "In", "As", "Ga", "As", "Ga", "As", "Ga", "As", "Ga", "As"], "positions_A": [[-0.039, -0.06, 1.063], [-0.11, 1.513, 3.174], [2.104, 2.977, 3.128], [2.189, 4.528, 1.024], [-0.035, -0.041, 5.094], [0.001, 1.395, 7.087], [2.106, 2.973, 7.126], [2.083, 4.663, 5.127], [-0.033, 5.943, 1.06], [0.003, 7.5, 3.177], [2.106, 8.847, 3.132], [2.088, 10.235, 1.127], [-0.035, 5.972, 5.09], [-0.103, 7.392, 7.078], [2.111, 8.827, 7.123], [2.096, 10.434, 5.022], [4.217, -0.07, 1.063], [4.284, 1.487, 3.182], [6.248, 2.981, 3.133], [6.171, 4.414, 1.13], [4.211, -0.056, 5.091], [4.177, 1.367, 7.079], [6.25, 2.965, 7.133], [6.269, 4.549, 5.03], [4.215, 5.945, 1.067], [4.18, 7.419, 3.097], [6.254, 8.829, 3.125], [6.269, 10.122, 1.021], [4.209, 5.958, 5.099], [4.285, 7.31, 7.173], [6.251, 8.815, 7.125], [6.256, 10.321, 5.125]]}}, "superlattice_before_relaxing": {"cell_A": [[8.357, 0.0, 0.0], [0.0, 11.818, 0.0], [0.0, 0.0, 33.249]], "symbols": ["Mg", "Se", "Mg", "Se", "Mg", "Se", "Mg", "Se", "Mg", "Se", "Mg", "Se", "Mg", "Se", "Mg", "Se", "Mg", "Se", "Mg", "Se", "Mg", "Se", "Mg", "Se", "Mg", "Se", "Mg", "Se", "Mg", "Se", "Mg", "Se", "Mg", "Se", "Mg", "Se", "Mg", "Se", "Mg", "Se", "Mg", "Se", "Mg", "Se", "Mg", "Se", "Mg", "Se", "Mg", "Se", "Mg", "Se", "Mg", "Se", "Mg", "Se", "Mg", "Se", "Mg", "Se", "Mg", "Se", "Mg", "Se", "In", "As", "In", "As", "Al", "As", "In", "As", "In", "As", "Ga", "As", "Ga", "As", "In", "As", "In", "As", "Ga", "As", "Ga", "As", "In", "As", "Ga", "As", "Ga", "As", "Ga", "As", "Ga", "As", "In", "As", "In", "As", "Al", "As", "In", "As", "In", "As", "Ga", "As", "Ga", "As", "In", "As", "In", "As", "Ga", "As", "Ga", "As", "In", "As", "Ga", "As", "Ga", "As", "Ga", "As", "Ga", "As"], "positions_A": [[8.357, 0.002, 1.052], [8.357, 1.475, 3.157], [2.089, 2.956, 3.157], [2.089, 4.43, 1.052], [8.357, 0.002, 5.261], [8.357, 1.475, 7.366], [2.089, 2.956, 7.366], [2.089, 4.43, 5.261], [8.357, 0.002, 9.47], [8.357, 1.475, 11.575], [2.089, 2.956, 11.575], [2.089, 4.43, 9.47], [8.357, 0.002, 13.679], [8.357, 1.475, 15.784], [2.089, 2.956, 15.784], [2.089, 4.43, 13.679], [8.357, 5.911, 1.052], [8.357, 7.384, 3.157], [2.089, 8.865, 3.157], [2.089, 10.339, 1.052], [8.357, 5.911, 5.261], [8.357, 7.384, 7.366], [2.089, 8.865, 7.366], [2.089, 10.339, 5.261], [8.357, 5.911, 9.47], [8.357, 7.384, 11.575], [2.089, 8.865, 11.575], [2.089, 10.339, 9.47], [8.357, 5.911, 13.679], [8.357, 7.384, 15.784], [2.089, 8.865, 15.784], [2.089, 10.339, 13.679], [4.178, 0.002, 1.052], [4.178, 1.475, 3.157], [6.267, 2.956, 3.157], [6.267, 4.43, 1.052], [4.178, 0.002, 5.261], [4.178, 1.475, 7.366], [6.267, 2.956, 7.366], [6.267, 4.43, 5.261], [4.178, 0.002, 9.47], [4.178, 1.475, 11.575], [6.267, 2.956, 11.575], [6.267, 4.43, 9.47], [4.178, 0.002, 13.679], [4.178, 1.475, 15.784], [6.267, 2.956, 15.784], [6.267, 4.43, 13.679], [4.178, 5.911, 1.052], [4.178, 7.384, 3.157], [6.267, 8.865, 3.157], [6.267, 10.339, 1.052], [4.178, 5.911, 5.261], [4.178, 7.384, 7.366], [6.267, 8.865, 7.366], [6.267, 10.339, 5.261], [4.178, 5.911, 9.47], [4.178, 7.384, 11.575], [6.267, 8.865, 11.575], [6.267, 10.339, 9.47], [4.178, 5.911, 13.679], [4.178, 7.384, 15.784], [6.267, 8.865, 15.784], [6.267, 10.339, 13.679], [8.318, 11.758, 17.899], [8.246, 1.513, 20.01], [2.104, 2.977, 19.964], [2.189, 4.528, 17.86], [8.322, 11.777, 21.93], [0.001, 1.395, 23.923], [2.106, 2.973, 23.962], [2.083, 4.663, 21.963], [8.324, 5.943, 17.896], [0.003, 7.5, 20.013], [2.106, 8.847, 19.968], [2.088, 10.235, 17.963], [8.322, 5.972, 21.926], [8.254, 7.392, 23.914], [2.111, 8.827, 23.959], [2.096, 10.434, 21.858], [4.217, 11.748, 17.899], [4.284, 1.487, 20.018], [6.248, 2.981, 19.969], [6.171, 4.414, 17.966], [4.211, 11.762, 21.927], [4.177, 1.367, 23.915], [6.25, 2.965, 23.969], [6.269, 4.549, 21.866], [4.215, 5.945, 17.903], [4.18, 7.419, 19.933], [6.254, 8.829, 19.961], [6.269, 10.122, 17.857], [4.209, 5.958, 21.935], [4.285, 7.31, 24.009], [6.251, 8.815, 23.961], [6.256, 10.321, 21.961], [8.318, 11.758, 26.106], [8.246, 1.513, 28.216], [2.104, 2.977, 28.171], [2.189, 4.528, 26.066], [8.322, 11.777, 30.136], [0.001, 1.395, 32.129], [2.106, 2.973, 32.168], [2.083, 4.663, 30.169], [8.324, 5.943, 26.102], [0.003, 7.5, 28.219], [2.106, 8.847, 28.174], [2.088, 10.235, 26.169], [8.322, 5.972, 30.133], [8.254, 7.392, 32.121], [2.111, 8.827, 32.165], [2.096, 10.434, 30.065], [4.217, 11.748, 26.106], [4.284, 1.487, 28.224], [6.248, 2.981, 28.176], [6.171, 4.414, 26.172], [4.211, 11.762, 30.133], [4.177, 1.367, 32.121], [6.25, 2.965, 32.175], [6.269, 4.549, 30.072], [4.215, 5.945, 26.109], [4.18, 7.419, 28.139], [6.254, 8.829, 28.168], [6.269, 10.122, 26.063], [4.209, 5.958, 30.141], [4.285, 7.31, 32.216], [6.251, 8.815, 32.168], [6.256, 10.321, 30.167]]}, "superlattice_after_relaxing": {"cell_A": [[8.357, 0.0, 0.0], [0.0, 11.818, 0.0], [0.0, 0.0, 33.249]], "symbols": ["Mg", "Se", "Mg", "Se", "Mg", "Se", "Mg", "Se", "Mg", "Se", "Mg", "Se", "Mg", "Se", "Mg", "Se", "Mg", "Se", "Mg", "Se", "Mg", "Se", "Mg", "Se", "Mg", "Se", "Mg", "Se", "Mg", "Se", "Mg", "Se", "Mg", "Se", "Mg", "Se", "Mg", "Se", "Mg", "Se", "Mg", "Se", "Mg", "Se", "Mg", "Se", "Mg", "Se", "Mg", "Se", "Mg", "Se", "Mg", "Se", "Mg", "Se", "Mg", "Se", "Mg", "Se", "Mg", "Se", "Mg", "Se", "In", "As", "In", "As", "Al", "As", "In", "As", "In", "As", "Ga", "As", "Ga", "As", "In", "As", "In", "As", "Ga", "As", "Ga", "As", "In", "As", "Ga", "As", "Ga", "As", "Ga", "As", "Ga", "As", "In", "As", "In", "As", "Al", "As", "In", "As", "In", "As", "Ga", "As", "Ga", "As", "In", "As", "In", "As", "Ga", "As", "Ga", "As", "In", "As", "Ga", "As", "Ga", "As", "Ga", "As", "Ga", "As"], "positions_A": [[8.337, -0.092, 1.059], [8.352, 1.369, 3.17], [2.088, 2.849, 3.173], [2.09, 4.402, 1.121], [8.354, -0.09, 5.274], [8.354, 1.385, 7.371], [2.089, 2.866, 7.361], [2.089, 4.333, 5.262], [8.355, -0.09, 9.468], [8.356, 1.371, 11.575], [2.089, 2.853, 11.528], [2.09, 4.347, 9.45], [8.359, -0.095, 13.682], [8.356, 1.447, 15.757], [2.114, 2.929, 15.739], [2.092, 4.334, 13.604], [8.335, 5.882, 1.066], [8.353, 7.294, 3.198], [2.089, 8.755, 3.197], [2.087, 10.259, 1.122], [8.355, 5.814, 5.281], [8.355, 7.299, 7.365], [2.089, 8.777, 7.371], [2.089, 10.25, 5.276], [8.355, 5.826, 9.459], [8.355, 7.301, 11.551], [2.091, 8.777, 11.561], [2.09, 10.25, 9.466], [8.357, 5.796, 13.621], [8.354, 7.314, 15.684], [2.113, 8.764, 15.765], [2.093, 10.238, 13.664], [4.195, -0.097, 1.072], [4.181, 1.37, 3.175], [6.266, 2.847, 3.182], [6.265, 4.358, 1.106], [4.179, -0.091, 5.275], [4.179, 1.386, 7.367], [6.266, 2.87, 7.37], [6.266, 4.334, 5.268], [4.18, -0.09, 9.459], [4.179, 1.377, 11.558], [6.268, 2.857, 11.552], [6.266, 4.343, 9.466], [4.178, -0.104, 13.648], [4.182, 1.4, 15.729], [6.245, 2.933, 15.787], [6.267, 4.33, 13.642], [4.198, 5.891, 1.036], [4.18, 7.289, 3.185], [6.265, 8.763, 3.129], [6.265, 10.184, 0.97], [4.178, 5.817, 5.28], [4.179, 7.295, 7.377], [6.266, 8.781, 7.344], [6.266, 10.244, 5.231], [4.179, 5.831, 9.485], [4.18, 7.294, 11.601], [6.266, 8.78, 11.555], [6.266, 10.245, 9.45], [4.18, 5.801, 13.694], [4.193, 7.23, 15.85], [6.253, 8.769, 15.757], [6.266, 10.244, 13.659], [8.338, 11.782, 18.008], [8.25, 1.635, 20.023], [2.1, 3.1, 19.937], [2.197, 4.536, 17.759], [8.324, 11.885, 21.936], [0.003, 1.499, 23.927], [2.106, 3.078, 23.965], [2.084, 4.764, 21.96], [8.346, 5.921, 17.988], [0.003, 7.609, 20.001], [2.104, 8.976, 19.931], [2.089, 10.264, 17.858], [8.324, 6.079, 21.927], [8.252, 7.495, 23.921], [2.108, 8.932, 23.956], [2.094, 10.534, 21.85], [4.199, 11.775, 18.003], [4.278, 1.611, 20.03], [6.248, 3.109, 19.943], [6.164, 4.457, 17.89], [4.21, 11.867, 21.934], [4.176, 1.47, 23.924], [6.251, 3.067, 23.969], [6.268, 4.651, 21.865], [4.191, 5.926, 18.029], [4.177, 7.531, 19.94], [6.254, 8.955, 19.977], [6.27, 10.219, 17.886], [4.208, 6.066, 21.938], [4.284, 7.419, 24.006], [6.251, 8.922, 23.975], [6.258, 10.425, 21.984], [8.32, 11.865, 26.111], [8.248, 1.629, 28.213], [2.106, 3.093, 28.199], [2.192, 4.628, 26.078], [8.326, 11.905, 30.138], [0.003, 1.388, 32.201], [2.088, 2.948, 32.106], [2.085, 4.769, 30.224], [8.327, 6.042, 26.111], [0.003, 7.591, 28.238], [2.105, 8.946, 28.172], [2.087, 10.337, 26.169], [8.324, 6.1, 30.19], [8.246, 7.434, 32.235], [2.084, 8.867, 32.064], [2.093, 10.559, 30.051], [4.215, 11.854, 26.12], [4.285, 1.594, 28.24], [6.248, 3.095, 28.181], [6.17, 4.519, 26.171], [4.212, 11.892, 30.172], [4.176, 1.397, 32.225], [6.269, 2.934, 32.07], [6.269, 4.661, 30.09], [4.213, 6.049, 26.094], [4.18, 7.514, 28.119], [6.255, 8.929, 28.166], [6.27, 10.23, 26.073], [4.209, 6.087, 30.137], [4.283, 7.435, 32.182], [6.267, 8.865, 32.048], [6.267, 10.448, 30.142]]}, "run_times": ["r²SCAN+rVV10 relaxation of a strained layer in VASP, 2 runs (4 to 32 atoms): 75 to 1,328 s each on 16 vCPUs (AMD EPYC, Intel Xeon).", "r²SCAN and HSE06 levels of a strained layer in VASP, 2 runs (4 to 32 atoms): 102 to 1,559 s each on 16 vCPUs (AMD EPYC).", "r²SCAN levels of a strained layer, without and with spin–orbit coupling, in VASP, 2 runs (4 to 32 atoms): 48 to 642 s each on 16 vCPUs (AMD EPYC, Intel Xeon).", "r²SCAN relaxation of the superlattice in VASP (128 atoms): 1,984 s on 60 vCPUs (AMD EPYC)."]}